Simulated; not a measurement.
{"formula": "K2LiInAs2", "space_group": "Cmce", "property": "point defect", "of": {"defect": "V on Li's site"}, "method": {"name": "HSE06 supercell at one k-point, with the atoms held where r²SCAN+rVV10 left them after a search in PBEsol, and corrected for its size", "program": "VASP 6.6.1, with our DFT code for the band gap and the permittivities, and pydefect 0.10.1 for the correction", "known_error": "Twelve levels of V to Ni in five semiconductors, none an oxide or halide, lay 0.2 eV too near the valence band on average and up to 0.75."}, "notes": ["Charges from +4 to −2 were calculated, in a supercell of 48 atoms whose images lie 11.9 Å apart. There, at one mean-value k-point, away from Γ, VASP relaxed 41 defect structures with PBEsol, and then, with r²SCAN+rVV10, the best at each charge that the defect held. A relaxation stops, often at its first step in the second functional, once it is predicted to gain under 4 meV more in the first or 8 meV in the second, and that gain is counted. One that runs out of steps may have up to 50 meV left. The size correction (after Kumagai and Oba) uses a static permittivity of 9.0 to 14.0 by axis.", "VASP then ran HSE06 on five of the defect's structures and on the perfect cell, with the atoms held. Those are the states that were stable in r²SCAN or might become so, with any other spin that lay lowest in PBEsol but that neither of the two could hold, and the hybrid hasn't tested any other charge. The valence-band top is the perfect cell's highest level, moved by r²SCAN's step from its k-point to the true top, and the gap of 1.4 eV is HSE06's by our DFT code.", "Where V has a partly filled d or f shell, its levels are less sure, since its structures and spins come from semilocal functionals, and a hybrid too can misplace such a shell.", "Only the nearest neighbours are listed, so longer bonds may be left out.", "The remaining notes are on the crystal's structure and ground state.", "The gap in r²SCAN+rVV10 is typically 20 to 30% too narrow, by our tests."], "values": {"host_band_gap_eV": 1.42, "stable_charges": [2, 1, 0], "transition_levels": [{"charges": "+2/+1", "above_valence_band_eV": 0.35, "below_conduction_band_eV": 1.07}, {"charges": "+1/0", "above_valence_band_eV": 1.37, "below_conduction_band_eV": 0.04}]}, "structure": {"cell": {"a": 12.818, "b": 15.461, "c": 6.367}, "sites": [["K", "8e", 0.25, 0.1766, 0.25], ["K", "8f", 0, 0.1741, 0.7263], ["Li", "8d", 0.3805, 0, 0], ["In", "8d", 0.1319, 0, 0], ["As", "8e", 0.25, 0.3987, 0.25], ["As", "8f", 0, 0.0984, 0.2312]], "relaxed_in": "r²SCAN+rVV10", "starting_structure": "a measured one from the Crystallography Open Database"}, "ground_state": {"method": "r²SCAN+rVV10", "program": "our DFT code", "energy_above_hull_meV_per_atom": 0, "magnetic_order": "none"}, "notes_on_the_results": {"notes": ["As the Fermi level rises through the gap, the defect's charge goes from +2 to +1, then 0. (+2/+1) lies 0.35 eV above the valence-band top and 1.07 eV below the conduction-band bottom. (+1/0) lies 1.37 eV above the valence-band top and 0.04 eV below the conduction-band bottom. No negative state was found to be stable in the gap.", "Counting from the valence-band top, the study from r²SCAN+rVV10's energies, in the same gap, has (+2/+1) at 0.46 eV; (+1/0) at 1.27 eV.", "At a charge of +2, with two unpaired electrons and 91% of the atoms' spin on one V, it has 4 As at 2.58 Å, 1 Li at 3.11 Å and 3 In at 3.28 Å, where Li had 4 As at 2.75 to 2.79 Å, 1 Li at 3.06 Å and 3 In at 3.19 Å. At a charge of +1, with three unpaired electrons and 93% of the atoms' spin on one V, it has 4 As at 2.68 Å, 1 Li at 3.13 Å and 3 In at 3.19 to 3.24 Å, where Li had 4 As at 2.75 to 2.79 Å, 1 Li at 3.06 Å and 3 In at 3.19 Å. At a charge of 0, with four unpaired electrons and 90% of the atoms' spin on one V, it has 4 As at 2.71 to 2.79 Å, 3 In at 3.09 to 3.18 Å and 1 Li at 3.15 Å, where Li had 4 As at 2.75 to 2.79 Å, 1 Li at 3.06 Å and 3 In at 3.19 Å."]}, "run_times": {"this_property": ["Our DFT code, r²SCAN single point (24 atoms, 16 k-points): 22 s on 4 vCPUs (AMD EPYC).", "Our DFT code, r²SCAN single point (24 atoms, 72 k-points): 12 s on 16 vCPUs (AMD EPYC).", "Our DFT code, r²SCAN single point with band energies (24 atoms, 16 k-points, bands at 31 k-points): 12 s on 16 vCPUs (AMD EPYC).", "Our DFT code, r²SCAN single point with band energies, 3 runs (24 atoms, 16 k-points): from 27 s (bands at 9 k-points) to 31 s (bands at 5 k-points) on 4 vCPUs (AMD EPYC), summing to 86 s.", "Our DFT code, HSE06 single point with band energies (24 atoms, 45 k-points, bands at 1 k-point): 5.1 min on 32 vCPUs (AMD EPYC).", "Our DFT code, r²SCAN single point with band energies (24 atoms, 45 k-points, bands at 4 k-points): 12 s on 16 vCPUs (AMD EPYC).", "Our DFT code, r²SCAN DFPT Γ-point phonons, permittivity and Born charges with their ground state (24 atoms, 45 k-points, further k-points of its own for the field's response): 2.9 min on 16 vCPUs (AMD EPYC).", "pydefect, finite-size charge corrections, 44 runs: 2 to 3 s each on 4 vCPUs, summing to 99 s.", "Its runs, timed or not, include those on the perfect crystal, and the semilocal search for the defect's structures."]}}